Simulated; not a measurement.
{"formula": "AlTaW2O8", "space_group": "P2/c", "property": "band gap", "method": {"name": "HSE06, without phonons or spin–orbit coupling", "program": "dft", "known_error": "In our one test on a magnet of a 4d or 5d metal HSE06's gap was about 2 eV wider than the measured one, and in 44 magnetic insulators of 3d metals it missed by 0.7 eV on average."}, "notes": ["Spin–orbit coupling, which is left out, may change this gap.", "An atomic sphere holds only a third to three quarters of a 4d or 5d ion's spin.", "The remaining notes are on the crystal's structure and ground state.", "The gap in r²SCAN+U may be too narrow, but a U on Mo or W can also open a gap in a crystal that is really a metal.", "The magnetic orders were compared without spin–orbit coupling, which is strong on W, and can change which is lowest.", "r²SCAN+U can choose the wrong magnetic order, or give one to a crystal that really has none."], "caution": "Some of these results are doubtful; see the notes after them.", "structure": {"cell": {"a": 5.075, "b": 5.56, "c": 10.633, "beta": 119.67}, "sites": [["Al", "2e", 0, 0.1653, 0.25], ["Ta", "2f", 0.5, 0.8631, 0.25], ["W", "4g", 0.2423, 0.3507, 0.9976], ["O", "4g", 0.0223, 0.3799, 0.1205], ["O", "4g", 0.0512, 0.1028, 0.6372], ["O", "4g", 0.4288, 0.133, 0.3581], ["O", "4g", 0.4809, 0.3679, 0.8815]], "relaxed_in": "r²SCAN+U (U = 3 eV on W)", "starting_structure": "a calculated one from the Alexandria database"}, "values": {"band_gap_eV": 1.34, "gap_type": "direct", "valence_top_at": "Γ", "conduction_bottom_at": "Γ", "least_direct_gap_eV": 1.34, "band_gap_with_spin_orbit_eV": null, "sizes_of_the_largest_moments_within_atomic_spheres_μB": {"W": 0.8}}, "ground_state": {"method": "r²SCAN+U", "program": "dft", "energy_above_hull_meV_per_atom": 53, "band_gap_eV": 1.78, "band_gap_with_spin_orbit_eV": 1.74, "magnetic_order": "antiferromagnetic"}, "notes_on_the_results": {"notes": ["HSE06 can hold up moments and open a false gap in a compound of a 4d or 5d metal that is really a metal, as many ruthenates and molybdates are.", "HSE06 with spin–orbit coupling isn't set up here for magnets. The change that the coupling makes in r²SCAN+U would leave a gap of 1.30 eV, but what it does to this partly filled shell there needn't hold in HSE06.", "The remaining notes are on the crystal's structure and ground state.", "Learned potentials relaxed some other structures of this formula and put them higher, and DFT didn't calculate them, so one may still be lower.", "A U works against bonds between atoms of Mo or W, and favours moments in their place. In this crystal, atoms of Mo or W have moments, and their polyhedra share edges or faces. Not all such neighbours really bond. But if these do, their moments, their couplings and the gap may be false, and a form with shorter bonds may be more stable. An oxide may also seem much more stable than it is: of 36 with such moments, the U lowered the energy above the hull in 28, and by over 100 meV per atom in 11."]}, "run_times": {"this_property": ["HSE06 single point with band energies, 2 runs (24 atoms, 36 k-points, bands at 8 k-points, spin-polarised): 1.8 to 1.9 min each on 16 vCPUs (AMD EPYC).", "PBEsol+U single point, 2 runs (24 atoms, 12 k-points, spin-polarised): 12 to 14 s each on 4 vCPUs (AMD EPYC).", "PBEsol+U search for the lowest filling of the orbitals (24 atoms, 12 k-points, spin-polarised, light settings): 87 s on 4 vCPUs (AMD EPYC).", "Together these used 67 vCPU-minutes."]}}